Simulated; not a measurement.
{"formula": "PbB2O3F2", "space_group": "P31m", "property": "Seebeck coefficient against doping and temperature", "of": {"carriers": "electrons"}, "method": {"name": "Boltzmann equation at a constant relaxation time, on r²SCAN's bands with spin–orbit coupling", "program": "The DFT code and BoltzTraP2 26.3.1", "known_error": "In our only tests with gaps over 1 eV in r²SCAN, on three oxides and TiCoSb, whose gaps reach 2.2 eV, it fell short of all 14 measured coefficients, typically by a third."}, "notes": ["BoltzTraP2 interpolated the bands from 154 k-points that symmetry leaves distinct, and misses further points near the edges by about 2 meV.", "Each mass is that of one parabolic band with as many electrons and the same conductivity or Seebeck coefficient.", "The values without an axis are for grains of all orientations side by side.", "While one sign of carrier conducts, the coefficient depends on how the relaxation time changes with energy, and not on its length. The second set of values has scattering in proportion to the density of states, which in doped crystals missed measurements by more, nearly always falling short, and sometimes had the wrong sign.", "Doping only moves the Fermi level in the static crystal's bands, which is crude at 10²¹ per cm³. Phonon drag and polarons are left out, and whether the crystal can be so doped or so heated isn't calculated.", "The remaining notes are on the crystal's structure and ground state.", "The gap in r²SCAN is typically 20 to 30% too narrow, by our tests.", "With spin–orbit coupling a gap in r²SCAN is usually too narrow, so it needn't be nearer the real one than the gap without."], "caution": "Some of these results are doubtful; see the notes after them.", "structure": {"cell": {"a": 4.527, "c": 4.716}, "sites": [["Pb", "1a", 0, 0, 0], ["B", "2b", "1/3", "2/3", 0.4364], ["O", "3c", 0.3998, 0, 0.3381], ["F", "2b", "1/3", "2/3", 0.7451]], "relaxed_in": "r²SCAN", "starting_structure": "a calculated one from the Open Quantum Materials Database"}, "values": {"net_doping_per_cm3": [1e+18, 1e+19, 1e+20, 1e+21], "seebeck_coefficient_microvolt_per_K": {"300 K": [-678, -480, -286, -120], "600 K": [-773, -574, -377, -188], "900 K": [-813, -614, -416, -220]}, "seebeck_coefficient_with_scattering_by_density_of_states_microvolt_per_K": {"300 K": [-612, -414, -220, -54], "600 K": [-706, -508, -310, -124], "900 K": [-760, -562, -364, -171]}, "seebeck_coefficient_by_axis_microvolt_per_K": {"a": {"300 K": [-673, -475, -280, -110], "600 K": [-764, -566, -368, -179], "900 K": [-807, -608, -410, -215]}, "c": {"300 K": [-685, -487, -293, -131], "600 K": [-782, -584, -387, -197], "900 K": [-819, -621, -422, -226]}}, "conductivity_over_relaxation_time_1e18_per_ohm_m_s": {"300 K": [0.012, 0.12, 1.2, 10], "600 K": [0.0085, 0.085, 0.84, 7.5], "900 K": [0.0062, 0.062, 0.61, 5.6]}, "conductivity_over_relaxation_time_by_axis_1e18_per_ohm_m_s": {"a": {"300 K": [0.01, 0.1, 0.99, 7.9], "600 K": [0.0066, 0.066, 0.65, 5.6], "900 K": [0.0046, 0.046, 0.46, 4.2]}, "c": {"300 K": [0.016, 0.16, 1.6, 14], "600 K": [0.012, 0.12, 1.2, 11], "900 K": [0.0093, 0.093, 0.92, 8.6]}}, "fermi_level_above_the_conduction_band_bottom_eV": {"300 K": [-0.14, -0.08, -0.02, 0.06], "600 K": [-0.35, -0.23, -0.11, 0.02], "900 K": [-0.58, -0.4, -0.23, -0.04]}, "conductivity_mass_in_electron_masses": {"300 K": [2.3, 2.3, 2.3, 2.8], "600 K": [3.3, 3.3, 3.4, 3.8], "900 K": [4.6, 4.6, 4.6, 5.0]}, "seebeck_mass_in_electron_masses": {"300 K": [4.2, 4.2, 4.2, 4.5], "600 K": [4.4, 4.4, 4.4, 4.3], "900 K": [4.0, 4.0, 3.9, 3.8]}, "highest_power_factor_over_relaxation_time_1e10_W_per_m_K2_s": {"300 K": 15, "600 K": 26, "900 K": 27}, "doping_at_that_power_factor_per_cm3": {"300 K": 7e+20, "600 K": 1e+21, "900 K": 1e+21}, "seebeck_coefficient_at_that_power_factor_microvolt_per_K": {"300 K": -145, "600 K": -188, "900 K": -220}, "gap_of_these_bands_eV": 5.22}, "ground_state": {"method": "r²SCAN", "program": "dft", "energy_above_hull_meV_per_atom": 0, "magnetic_order": "none"}, "notes_on_the_results": {"notes": ["The bands have a gap of 5.22 eV, against a gap of 5.87 eV without spin–orbit coupling.", "Within 0.3 eV of their bottom, the conduction bands have minima at M (3 valleys) and at A (one valley, 0.12 eV higher). Valleys with a barrier of under 15 meV between them count as one.", "The highest power factor is sought among the dopings of 10¹⁷ to 10²¹ per cm³ that give the coefficient the carriers' own sign, and leave the Fermi level within 0.5 eV of the gap. At 600 and 900 K it is still rising at one of those limits."]}, "run_times": {"this_property": ["r²SCAN+SOC single point with band energies, 2 runs (8 atoms, 5×5×5 k-mesh): 16 s (bands at 65 k-points) and 18 s (bands at 125 k-points) on 16 vCPUs (Intel Xeon).", "BoltzTraP2, band interpolation and Boltzmann transport (8 atoms, 10 bands, 154 irreducible k-points): 8 s on 4 vCPUs (AMD EPYC).", "BoltzTraP2, band interpolation and search for valleys (8 atoms, 10 bands, 154 irreducible k-points): 3 s on 4 vCPUs (AMD EPYC).", "Together these used 9.8 vCPU-minutes."]}}